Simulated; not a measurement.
{"formula": "Zr3NiPt2ZnAl2", "space_group": "Amm2", "property": "electric field gradients and quadrupole couplings", "method": {"name": "r²SCAN", "program": "our DFT code", "known_error": "These runs use's own PAW data, which differ from the ground state's."}, "notes": ["The gradients are for atoms at rest. Vzz is the tensor's principal value of largest size. A coupling is the size of eQVzz/h, for the isotope's tabulated quadrupole moment Q (Stone, IAEA, INDC(NDS)-0833, 2021). A site's number counts its element's sites in the structure's order.", "Spin–orbit coupling is left out, which can move the gradients at and beside Pt. In our tests it moved some heavy elements' by next to nothing, and Bi's in Bi₂Se₃ by over half.", "We haven't compared a gradient at Pt with measurement, so the known error doesn't cover it."], "caution": "Some of these results are doubtful; see the notes after them.", "values": {"sites": {"Zr1": {"Vzz_1e21_V_per_m2": 4.2, "asymmetry": 0.25, "isotope": "91Zr", "quadrupole_coupling_size_MHz": 17.9, "highest_NQR_line_MHz": 5.3}, "Zr2": {"Vzz_1e21_V_per_m2": 4.86, "asymmetry": 0.18, "isotope": "91Zr", "quadrupole_coupling_size_MHz": 20.7, "highest_NQR_line_MHz": 6.16}, "Ni": {"Vzz_1e21_V_per_m2": 2.58, "asymmetry": 0.53, "isotope": "61Ni", "quadrupole_coupling_size_MHz": 10.1, "highest_NQR_line_MHz": 5.28}, "Pt": {"Vzz_1e21_V_per_m2": 40.2, "asymmetry": 0.07, "Vzz_axis": "along a"}, "Zn": {"Vzz_1e21_V_per_m2": 1.44, "asymmetry": 0.84, "isotope": "67Zn", "quadrupole_coupling_size_MHz": 4.26, "highest_NQR_line_MHz": 1.16}, "Al": {"Vzz_1e21_V_per_m2": -0.69, "asymmetry": 0.55, "isotope": "27Al", "quadrupole_coupling_size_MHz": 2.44, "highest_NQR_line_MHz": 0.695}}}, "structure": {"cell": {"a": 3.517, "b": 12.203, "c": 7.127}, "sites": [["Zr", "2a", 0, 0, 0], ["Zr", "4d", 0, 0.1959, 0.3925], ["Ni", "2a", 0, 0, 0.5992], ["Pt", "4e", 0.5, 0.1699, 0.0902], ["Zn", "2b", 0.5, 0, 0.3439], ["Al", "4e", 0.5, 0.1211, 0.718]], "relaxed_in": "r²SCAN", "starting_structure": "a calculated one from the Open Quantum Materials Database"}, "ground_state": {"method": "r²SCAN", "program": "our DFT code", "energy_above_hull_meV_per_atom": 0, "magnetic_order": "none"}, "notes_on_the_results": {"notes": ["By Löwdin's projections in our DFT code, Pt's d orbitals hold 8.89 electrons, and dxy + dx²−y² − (dxz + dyz)/2 − dz² is 0.00, with z along the axis of Vzz. These counts move charge from anions to cations, so they compare only between sites with like neighbours, and to about 0.03 electron. A positive imbalance makes Vzz more positive, but uneven p orbitals, which aren't counted, often outweigh it.", "The gradient at Pt is what is left of large parts that cancel.", "The gradient at Ni is less sure than the known error says. In our repeats of gradients over 0.3 × 10²¹ V/m² that passed our other checks, our DFT code's and VASP's sizes differed by over a quarter at 17 of 48 sites of Ni, against 4% of the sites of most other elements.", "At Zr1, Zr2, Ni, Zn and Al, a coarser mesh of k-points may change the gradient by up to a quarter, or by 0.04 × 10²¹ V/m² where it is small.", "Where the asymmetry is near 1, Vzz's sign and axis say little."]}, "run_times": {"this_property": ["Our DFT code, r²SCAN single point with electric field gradients (9 atoms, 2,688 k-points): 3.2 min on 4 vCPUs (Intel Xeon).", "Our DFT code, r²SCAN single point with electric field gradients on a coarser k-mesh as a check (9 atoms, 1,248 k-points): 2.0 min on 4 vCPUs (Intel Xeon).", "Our DFT code, r²SCAN single point (9 atoms, 576 k-points): 51 s on 4 vCPUs (AMD EPYC).", "Together these used 24 vCPU-minutes."]}}